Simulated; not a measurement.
{"film": "amorphous SiO₂ with one OH group to six Si", "gas": "He", "method": "Plane-wave PAW DFT in VASP 6.6.1, at Γ, in fixed periodic cells with one neutral molecule or atom of the gas. The learned potential PET-MAD-S 1.6, with D3, proposed the sites and paths, and chose the optimiser's steps. Any structure here was then relaxed on r²SCAN+rVV10's own forces, with a cutoff of 400 eV and VASP's standard PAW datasets for most non-metals. Those settings also gave the vibrations, and leave multiple bonds such as N₂'s about 1% too long. Energies are single points at those structures, with more accurate datasets and a cutoff of 600 eV, in r²SCAN+rVV10, rev-vdW-DF2, PBE0-D3(BJ) and r²SCAN. The last lacks long-range dispersion, and any of them may prefer another site or path than the first's. Spin is assumed to be absent. Energies have no zero-point or thermal term, unless they say so.", "cells": "The film is modelled by 5 periodic cells, with no surface, which were chosen from 12 for a low energy and a wide gap. Each was built from chosen groups, with no dangling bond, by Wooten, Winer and Weaire's bond switching on our own rough springs, at a chosen 2.15 g/cm³, so its chemistry is assumed, and a deposited film has more defects. The learned potential PET-MAD-S 1.6 then relaxed each, with or without a brief anneal, and kept whichever of 60 or more local disturbances lowered it, and r²SCAN+rVV10 relaxed it to zero stress. This case tried 5 of them, with their atoms relaxed again in VASP.", "check_against_measurements": "This case has no verdict of its own. r²SCAN+rVV10's medians, with zero-point energy, were compared with measurements by marks that were set beforehand. For He, Ne, H₂, O₂, Ar and N₂ in plain, melt-quenched amorphous SiO₂ they're 0.07 eV from silica glass's heats of solution on average, and five bind too strongly. That passes the mark of 0.1 eV, but is 64% of their mean size, so it shows little more than that they're small. SiO₂ of ordinary density that was built by bond switching does the same.", "known_errors": "These are in r²SCAN+rVV10, with percentages of the values' mean size. A case's cells scatter by 0.12 eV (33%) on average, as a standard deviation, so a median of five is itself rough. In cells of 22 films, nearly all of light elements, eight k-points, relaxing at the final settings, or single points in a second code (our DFT code) each moved the value by at most 0.006 eV (under 2%) on average, as did eight copies of the cell with one molecule, in the learned potential. A harder search from another seed found a site more than 0.05 eV lower in 1 of 30 cells, by 0.38 eV (57% of that one).", "film_alone": {"atoms_in_a_cell": {"Si": 36, "O": 75, "H": 6}, "density_g_per_cm3": 2.19, "median_gap_at_Γ_eV": {"r²SCAN+rVV10": 6.13, "rev-vdW-DF2": 5.36, "PBE0-D3(BJ)": 8.2, "r²SCAN": 6.26}}, "definitions": "A cell's energy of solution is that of moving one molecule or atom from the vacuum to the lowest site found in that cell, and is negative where it binds. The gas has to stay whole, with no new covalent bond, though it may bind to a metal's ion, and H₂O, NH₃, HF and H₂ to any cation. The potential relaxed it from dozens of starts in each cell, and r²SCAN+rVV10 from the lowest few of those. A real film also has rare sites that cells so small lack, which could hold the first of a gas more tightly. The gas's vibrations are harmonic, with the film held. One whose force constant is negative or under 0.05 eV/Å² is listed as soft, and is raised to that wherever it's used. The film's strain energy is that of its atoms as they stand, with the gas taken away, minus the relaxed film's. Two of the film's atoms count as bonded up to 0.33 Å beyond their covalent radii's sum, but not a metal to a metal, Si or Ge, nor two cations that only share an edge. A bond is listed as broken or made only if their distance also changes by more than 0.5 Å.", "cells_with_a_value": 5, "median_energy_of_solution_eV": {"r²SCAN+rVV10": -0.04, "rev-vdW-DF2": -0.06, "PBE0-D3(BJ)": -0.05, "r²SCAN": 0.0}, "methods_with_dispersion_agree": {"on_the_sign": true, "spread_eV": 0.02}, "r²SCAN+rVV10's_median_with_the_gas's_zero-point_energy_eV": -0.03, "by_cell": {"cell 1": {"energy_above_the_free_gas_eV": {"r²SCAN+rVV10": -0.05, "rev-vdW-DF2": -0.05, "PBE0-D3(BJ)": -0.05, "r²SCAN": 0.0}, "r²SCAN+rVV10": {"zero-point_energy_above_the_free_gas's_eV": 0.02, "gas's_wavenumbers_per_cm": ["soft", 80, 130], "nearest_contacts_Å": "He···O 2.96, He···O 3.01, He···O 3.13, He···O 3.15, He···O 3.28, He···O 3.28", "gas's_Bader_charge": -0.01, "from_its_centre_to_the_untouched_film's_nearest_atom_Å": 2.94, "film's_largest_move_Å": "O 0.03", "film's_strain_energy_eV": 0.0, "film's_bonds_changed": "none", "film's_atoms_within_4_Å_of_that_centre": "O 2.72 0.95 0.68; O -2.93 0.58 0.34; O -2.40 -1.00 -1.75; O 0.78 -2.92 -0.90; O 0.16 2.37 -2.25; O 2.24 0.81 -2.26; O 0.97 2.75 1.51; O -0.17 -1.49 -2.98; O -1.64 2.64 1.23; Si -3.08 0.40 -1.27; H 0.68 1.38 3.03; O 0.59 -2.88 1.73; Si 2.37 2.53 0.71; O -2.38 1.64 -2.08; Si 0.98 -2.50 -2.44; Si 1.77 2.34 -2.18; O 0.08 0.94 3.65; Si -3.01 1.82 1.39; O 2.21 3.04 -0.80; Si -0.38 3.62 1.32; Si 0.76 -3.82 0.44; Si -1.79 -1.54 -3.16; O 2.42 -1.79 -2.59"}}, "cell 2": {"energy_above_the_free_gas_eV": {"r²SCAN+rVV10": -0.04, "rev-vdW-DF2": -0.06, "PBE0-D3(BJ)": -0.06, "r²SCAN": -0.01}, "r²SCAN+rVV10": {"zero-point_energy_above_the_free_gas's_eV": 0.01, "gas's_wavenumbers_per_cm": ["soft", "soft", 70], "nearest_contacts_Å": "He···O 3.20, He···O 3.35, He···O 3.41, He···Si 3.50, He···O 3.51, He···O 3.52", "gas's_Bader_charge": -0.01, "from_its_centre_to_the_untouched_film's_nearest_atom_Å": 3.2, "film's_largest_move_Å": "O 0.02", "film's_strain_energy_eV": 0.0, "film's_bonds_changed": "none", "film's_atoms_within_4_Å_of_that_centre": "O -0.92 1.63 -2.59; O 1.69 1.99 -2.10; O 0.79 -0.16 -3.31; Si 0.61 1.43 -3.14; O 0.25 3.46 -0.55; O 2.34 -1.03 2.43; O 3.25 -1.41 0.02; O -2.27 -2.15 1.72; O -3.13 0.39 1.70; O 1.50 1.45 3.02; Si 1.76 3.20 -1.03; H -3.47 0.17 -1.55; O 0.67 -3.65 -0.88; Si -3.46 -1.14 1.33; O -0.34 -2.49 -3.03; O 2.79 2.77 0.14; O -3.79 -1.23 -0.27"}}, "cell 3": {"energy_above_the_free_gas_eV": {"r²SCAN+rVV10": -0.04, "rev-vdW-DF2": -0.06, "PBE0-D3(BJ)": -0.05, "r²SCAN": 0.0}, "r²SCAN+rVV10": {"zero-point_energy_above_the_free_gas's_eV": 0.01, "gas's_wavenumbers_per_cm": ["soft", "soft", 110], "nearest_contacts_Å": "He···O 3.05, He···O 3.06, He···O 3.30, He···O 3.35, He···O 3.37, He···O 3.38", "gas's_Bader_charge": -0.01, "from_its_centre_to_the_untouched_film's_nearest_atom_Å": 3.04, "film's_largest_move_Å": "O 0.01", "film's_strain_energy_eV": 0.0, "film's_bonds_changed": "none", "film's_atoms_within_4_Å_of_that_centre": "O 0.13 -1.08 2.85; O 0.38 1.88 -2.38; O -2.67 -1.48 -1.26; O -1.17 1.30 2.86; O 2.14 -0.95 -2.43; O -1.73 0.37 -2.88; O 1.11 -3.11 -1.20; O 1.68 2.40 1.97; Si -1.03 -0.18 3.52; O 3.63 -0.21 -0.47; O -2.42 -2.52 1.12; O 2.33 -2.25 1.80; Si -3.04 -0.18 -2.13; Si 1.72 -1.35 3.00; O 1.95 3.12 -0.60; Si 1.39 -2.35 -2.59; Si 1.82 2.57 -2.12; Si -0.97 1.76 -3.26; O -3.58 1.02 -1.16; O 2.43 0.08 3.05; O -0.04 -2.11 -3.30; Si 3.39 -0.02 -2.06; Si 1.51 3.59 0.89"}}, "cell 4": {"energy_above_the_free_gas_eV": {"r²SCAN+rVV10": -0.04, "rev-vdW-DF2": -0.05, "PBE0-D3(BJ)": -0.05, "r²SCAN": 0.0}, "r²SCAN+rVV10": {"zero-point_energy_above_the_free_gas's_eV": 0.01, "gas's_wavenumbers_per_cm": ["soft", 60, 110], "nearest_contacts_Å": "He···O 2.98, He···H 2.98, He···O 3.14, He···O 3.17, He···O 3.30, He···O 3.38", "gas's_Bader_charge": -0.01, "from_its_centre_to_the_untouched_film's_nearest_atom_Å": 2.98, "film's_largest_move_Å": "O 0.01", "film's_strain_energy_eV": 0.0, "film's_bonds_changed": "none", "film's_atoms_within_4_Å_of_that_centre": "O -0.92 -2.49 -1.36; H 0.92 2.52 -1.32; O 1.64 2.59 -0.68; O 0.97 0.56 2.97; O -1.24 -0.89 2.93; O -1.91 -2.58 1.06; O -0.30 3.30 0.94; O 1.42 -2.11 -2.49; O -1.02 3.08 -1.58; O 3.22 0.28 1.68; Si -0.13 -2.40 -2.77; Si 1.32 3.35 0.71; O -2.72 2.46 0.42; Si -2.16 -3.02 -0.47; Si 2.39 1.26 2.65; Si -1.54 3.46 -0.06; O 2.93 -2.26 0.85; Si -0.25 0.02 3.85; O 2.11 2.66 1.91; O -0.80 -1.22 -3.65; O -1.44 1.33 -3.44; Si -1.85 -2.35 2.64"}}, "cell 5": {"energy_above_the_free_gas_eV": {"r²SCAN+rVV10": -0.05, "rev-vdW-DF2": -0.06, "PBE0-D3(BJ)": -0.06, "r²SCAN": -0.01}, "r²SCAN+rVV10": {"zero-point_energy_above_the_free_gas's_eV": 0.01, "gas's_wavenumbers_per_cm": ["soft", 80, 80], "nearest_contacts_Å": "He···O 3.20, He···O 3.21, He···O 3.21, He···O 3.23, He···O 3.25, He···O 3.27", "gas's_Bader_charge": -0.01, "from_its_centre_to_the_untouched_film's_nearest_atom_Å": 3.2, "film's_largest_move_Å": "H 0.03", "film's_strain_energy_eV": 0.0, "film's_bonds_changed": "none", "film's_atoms_within_4_Å_of_that_centre": "O -0.68 -1.41 2.79; O 1.81 1.53 -2.17; O -0.16 -2.42 -2.10; O -0.74 1.69 -2.65; O -2.09 -2.48 -0.17; O 0.02 2.78 1.71; O 0.90 0.57 3.16; Si -1.73 -2.38 -1.76; O 2.30 -1.45 -2.15; O -2.36 -1.02 -2.34; Si 0.69 1.24 -3.29; Si 0.78 -1.04 3.35; Si 0.99 -1.74 -3.04; O 1.88 -1.85 2.52; O 0.50 -0.33 -3.61; O 3.06 -2.17 0.28; Si 0.85 2.16 2.98; O -3.15 -1.18 1.78; H -3.40 0.85 1.59; O 3.70 1.34 -0.41"}}}, "run_times": ["r²SCAN+rVV10 relaxation and vibrations of the free gas, in VASP (1 atoms): 45 s on 16 vCPUs (AMD EPYC).", "single points in r²SCAN+rVV10, then rev-vdW-DF2, then r²SCAN, then PBE0-D3(BJ), in VASP, 16 runs (1 to 118 atoms): 185 to 1,883 s each on 16 vCPUs (AMD EPYC, Intel Xeon).", "r²SCAN+rVV10 relaxation of the film alone, in VASP, 6 runs (117 atoms): 204 to 743 s each on 16 vCPUs (AMD EPYC, Intel Xeon).", "the search for sites and paths with the learned potential PET-MAD-S 1.6, 5 runs (118 atoms): 799 to 3,799 s each on 16 vCPUs (AMD EPYC, Intel Xeon).", "r²SCAN+rVV10 relaxation of the gas at a site, in VASP, 20 runs (118 atoms): 164 to 440 s each on 16 vCPUs (AMD EPYC, Intel Xeon).", "r²SCAN+rVV10 search for the saddle at a top, in VASP, 32 runs (118 atoms): 285 to 1,290 s each on 16 vCPUs (AMD EPYC, Intel Xeon).", "r²SCAN+rVV10 relaxations from both sides of the highest top, in VASP, 5 runs (118 atoms): 718 to 1,166 s each on 16 vCPUs (AMD EPYC, Intel Xeon).", "single points in r²SCAN+rVV10, in VASP, 10 runs (117 atoms): 252 to 379 s each on 16 vCPUs (AMD EPYC, Intel Xeon).", "r²SCAN+rVV10 vibrations of the gas in the held film, in VASP, 10 runs (118 atoms): 308 to 596 s each on 16 vCPUs (AMD EPYC, Intel Xeon)."]}